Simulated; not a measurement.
{"formula": "La3PSe6", "space_group": "Cmc2_1", "property": "spin–orbit splittings at the band edges", "method": {"name": "r²SCAN with spin–orbit coupling", "program": "dft", "known_error": "In our tests on 11 semiconductors with no atom heavier than tellurium, r²SCAN's split-off energies were typically 5% under the measured ones (in Carrier and Wei, arXiv:cond-mat/0403409), while its gaps are usually too narrow, and its spin splittings have had only one test against measurement (Sakano et al., arXiv:1205.3005)."}, "notes": ["The bands, and so the gap, were made self-consistent with spin–orbit coupling, with no atom moved.", "Coordinates of k are in the reciprocal axes of the conventional cell.", "The remaining notes are on the crystal's structure and ground state.", "The gap in r²SCAN+rVV10 is typically 20 to 30% too narrow, by our tests."], "structure": {"cell": {"a": 11.411, "b": 14.042, "c": 7.535}, "sites": [["La", "4a", 0, 0.1045, 0], ["La", "8b", 0.1868, 0.3999, 0.0688], ["P", "4a", 0, 0.3186, 0.6541], ["Se", "4a", 0, 0.2813, 0.2193], ["Se", "4a", 0, 0.4698, 0.794], ["Se", "8b", 0.161, 0.0228, 0.2853], ["Se", "8b", 0.1595, 0.2454, 0.7796]], "relaxed_in": "r²SCAN+rVV10", "starting_structure": "a calculated one from the Alexandria database"}, "values": {"r²SCAN_gap_without_the_coupling_eV": 1.74, "r²SCAN_gap_with_the_coupling_eV": 1.72, "valence_top_at": "near k = (0, 0.02, 0.26)", "conduction_bottom_at": "near k = (0, 0.08, 0)", "valence_spin_splitting_meV": 0, "conduction_spin_splitting_meV": 5, "conduction_spin_splitting_coefficient_α_eV_Å": 0.07}, "ground_state": {"method": "r²SCAN+rVV10", "program": "dft", "energy_above_hull_meV_per_atom": 133, "magnetic_order": "none"}, "notes_on_the_results": {"notes": ["Without the coupling, neither edge is a threefold level that lies clear of the other bands, so no split-off energy is given.", "Spins at the valence edge: the band's two branches lie within 1 meV of each other. The edge lies 0.200 Å⁻¹ from the zone-boundary point k = (0, 0, 0.5), where time reversal makes them meet, and 237 meV higher than the band there. That is more than the splitting, so the edge has been moved by something else, and no linear coefficient describes it.", "Spins at the conduction edge: the band's two branches lie 5.0 meV apart. The edge lies 0.037 Å⁻¹ from Γ, where time reversal makes them meet, and 1.0 meV lower than the band there. Near Γ they part by 2αk, with a linear coefficient α of 0.07 eV Å along [0 1 0], 0.05 along [1 0 0], and next to nothing at right angles to both. The spins circle round the point at right angles to k, in Rashba's pattern. Their component along any one axis makes up at most 64% of their squared length, with each direction of k weighted by its splitting squared. Rashba's pattern makes up 98% of the spins' squared length, with the same weights."]}, "run_times": {"this_property": ["r²SCAN single point, 2 runs (20 atoms): 56 s (3×3×3 k-mesh) and 1.7 min (72 k-points) on 4 vCPUs (Intel Xeon).", "r²SCAN single point with band energies, 2 runs (20 atoms, 3×3×3 k-mesh): 27 s (bands at 47 k-points) and 35 s (bands at 28 k-points) on 16 vCPUs.", "r²SCAN single point with band energies (20 atoms, 3×3×3 k-mesh, bands at 10 k-points): 74 s on 4 vCPUs (Intel Xeon).", "r²SCAN+SOC single point with band energies (20 atoms, 3×3×3 k-mesh, with a search for the band edges over many further k-points): 7.3 min on 16 vCPUs (Intel Xeon).", "Together these used 2.5 vCPU-hours."]}}